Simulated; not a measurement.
{"formula": "CoGaCr4S8", "space_group": "F-43m", "property": "band gap", "method": {"name": "HSE06, without phonons or spin–orbit coupling", "program": "dft", "known_error": "In our tests on 44 magnetic insulators of 3d metals, HSE06 missed the measured gap, mostly an edge of absorption, by 0.7 eV on average, and was usually too wide."}, "notes": ["Whether the gap is direct is judged in the zone of the magnetic cell, which is twice as large as the crystal's primitive cell and folds its bands.", "HSE06 can open a false gap in a magnetic chalcogenide, pnictide or intermetallic compound of V, Cr, Fe, Co or Ni that is really a metal, or make a real gap far too wide: in one of our tests three times the measured one.", "The remaining notes are on the crystal's structure and ground state.", "r²SCAN's large moments can open a gap in a chalcogenide or pnictide of Fe, Co or Ni that is really a metal, as FeSe is, though a real gap may also be over twice as wide.", "r²SCAN can choose the wrong magnetic order, or give one to a crystal that really has none."], "caution": "The crystal's structure or ground state is in some doubt; see the notes after the results.", "structure": {"cell": {"a": 9.946}, "sites": [["Co", "4a", 0, 0, 0], ["Ga", "4c", 0.25, 0.25, 0.25], ["Cr", "16e", 0.6284, 0.6284, 0.6284], ["S", "16e", 0.3832, 0.3832, 0.3832], ["S", "16e", 0.8674, 0.8674, 0.8674]], "relaxed_in": "r²SCAN", "starting_structure": "a guess, made by putting other elements into another crystal's structure, and relaxing or resizing it with learned potentials"}, "values": {"band_gap_eV": 0.8, "gap_type": "direct", "least_direct_gap_eV": 0.8}, "ground_state": {"method": "r²SCAN", "program": "dft", "energy_above_hull_meV_per_atom": 0, "band_gap_eV": 0.44, "magnetic_order": "antiferromagnetic"}, "notes_on_the_results": {"notes": ["The remaining notes are on the crystal's structure and ground state.", "In its magnetic order, a distortion strains the crystal by up to 0.4% and shifts atoms by up to 0.06 Å, which is averaged out in the structure that is given."]}, "run_times": {"this_property": ["HSE06 single point with band energies (28 atoms, 25 k-points, bands at 4 k-points, spin-polarised): 1.7 min on 32 vCPUs (AMD EPYC).", "PBEsol+U single point, 2 runs (28 atoms, 4 k-points, spin-polarised): 11 to 13 s each on 4 vCPUs (AMD EPYC).", "PBEsol+U search for the lowest filling of the orbitals (28 atoms, 4 k-points, spin-polarised, light settings): 47 s on 4 vCPUs (AMD EPYC).", "HSE06 single point with band energies (28 atoms, 25 k-points, bands at 4 k-points, spin-polarised): 7.8 min on 32 vCPUs (AMD EPYC).", "Together these used 5.1 vCPU-hours."]}}